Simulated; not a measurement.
{"formula": "C26H32B2N2P2", "space_group": "P-1", "property": "spin–orbit splittings at the band edges", "method": {"name": "r²SCAN with spin–orbit coupling", "program": "dft", "known_error": "In our tests on 11 semiconductors with no atom heavier than tellurium, r²SCAN's split-off energies were typically 5% under the measured ones (in Carrier and Wei, arXiv:cond-mat/0403409), while its gaps are usually too narrow, and its spin splittings have had only one test against measurement (Sakano et al., arXiv:1205.3005)."}, "notes": ["The bands, and so the gap, were made self-consistent with spin–orbit coupling, with no atom moved.", "The crystal has an inversion, which with time reversal keeps every level twofold, so no band's spins are split.", "Coordinates of k are in the reciprocal axes of the conventional cell.", "The remaining notes are on the crystal's structure and ground state.", "In a crystal of molecules, the gap in r²SCAN+rVV10 was typically 35 to 45% narrower than by G₀W₀ in our tests."], "structure": {"cell": {"a": 7.459, "b": 9.266, "c": 9.891, "alpha": 85.2, "beta": 68.99, "gamma": 74.14}, "sites": [["C", "2i", 0.0147, 0.4677, 0.2891], ["C", "2i", 0.1059, 0.3126, 0.3277], ["C", "2i", 0.1237, 0.1409, 0.5071], ["C", "2i", 0.2092, 0.9033, 0.8479], ["C", "2i", 0.2146, 0.7915, 0.7606], ["C", "2i", 0.2463, 0.2095, 0.2216], ["C", "2i", 0.2429, 0.8667, 0.9777], ["C", "2i", 0.266, 0.0319, 0.4091], ["C", "2i", 0.2554, 0.6413, 0.8021], ["C", "2i", 0.2868, 0.7178, 0.0186], ["C", "2i", 0.2946, 0.6053, 0.9304], ["C", "2i", 0.3281, 0.0675, 0.2634], ["C", "2i", 0.3896, 0.5144, 0.5116], ["H", "2i", 0.0148, 0.5512, 0.3618], ["H", "2i", 0.096, 0.4934, 0.178], ["H", "2i", 0.0698, 0.118, 0.6222], ["H", "2i", 0.1797, 1.0197, 0.8157], ["H", "2i", 0.1853, 0.8211, 0.6607], ["H", "2i", 0.211, 0.2883, 0.8907], ["H", "2i", 0.2354, 0.9551, 0.0463], ["H", "2i", 0.2905, 0.2408, 0.1086], ["H", "2i", 0.3158, 0.6894, 0.1188], ["H", "2i", 0.329, 0.9223, 0.4445], ["H", "2i", 0.3302, 0.4885, 0.9606], ["H", "2i", 0.3206, 0.2145, 0.6832], ["H", "2i", 0.3294, 0.6255, 0.4751], ["H", "2i", 0.365, 0.4328, 0.4506], ["H", "2i", 0.44, 0.9849, 0.1847], ["H", "2i", 0.4965, 0.2799, 0.7656], ["B", "2i", 0.3278, 0.2965, 0.7694], ["P", "2i", 0.2443, 0.4925, 0.7008], ["N", "2i", 0.0452, 0.2783, 0.4687]], "relaxed_in": "r²SCAN+rVV10", "starting_structure": "a measured one from the Crystallography Open Database"}, "values": {"r²SCAN_gap_without_the_coupling_eV": 4.06, "r²SCAN_gap_with_the_coupling_eV": 4.06, "valence_top_at": "zone-boundary point k = (0.5, 0, 0)", "conduction_bottom_at": "Γ", "valence_spin_splitting_meV": 0, "valence_spin_splitting_coefficient_α_eV_Å": 0, "conduction_spin_splitting_meV": 0, "conduction_spin_splitting_coefficient_α_eV_Å": 0}, "ground_state": {"method": "r²SCAN+rVV10", "program": "dft", "energy_above_hull_meV_per_atom": 213, "magnetic_order": "none"}, "notes_on_the_results": {"notes": ["Without the coupling, neither edge is a threefold level that lies clear of the other bands, so no split-off energy is given."]}, "run_times": {"this_property": ["r²SCAN single point, 2 runs (64 atoms): 12 s (18 k-points) and 23 s (75 k-points) on 16 vCPUs (Intel Xeon).", "r²SCAN single point with band energies, 3 runs (64 atoms, 18 k-points): from 9 s (bands at 15 k-points) to 23 s (bands at 77 k-points) on 16 vCPUs, summing to 43 s.", "r²SCAN+SOC single point with band energies (64 atoms, 18 k-points, with a search for the band edges over many further k-points): 15 s on 16 vCPUs (AMD EPYC).", "Together these used 25 vCPU-minutes."]}}